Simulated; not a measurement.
{"formula": "CaLa2Ir", "space_group": "R3m", "property": "relaxed structure and formation energy", "method": {"name": "r²SCAN", "program": "our DFT code", "known_error": "On alloys and other crystals with few anions or none in our tests, it missed measured formation enthalpies by 0.05 eV per atom and volumes by 1.5% on average. Its competing phases and elements may have used any of our builds. Put on one zero, their energies agreed within 0.13 meV per atom in nine of ten, but about one magnetic run in fifty ended in another state."}, "notes": ["A learned potential took the relaxation's first steps, and DFT finished it. No distortion of lower symmetry was looked for, except any that an order of spins or orbitals brings, so the crystal may be unstable against one.", "The values with spin–orbit coupling rest on a further run, with no atom moved and the spins started along c. All the others leave it out. In our tests on six compounds, our DFT code and VASP differed by 0.01 eV per atom on average in the coupling's effect on the formation energy.", "The hull is built from a list of measured and predicted phases of these elements, in the same method. Most of those were relaxed by a learned potential and then loosely by DFT, which in a few left the potential's cell as it was.", "In our tests the cohesive energies of 22 transition metals missed by 0.4 eV per atom on average, and a compound carries its elements' errors in proportion.", "The states at the Fermi level are averaged over about 0.1 eV.", "A label such as La1 counts that element's sites, in the structure's order.", "The formation energy is relative to fcc Ca, double hcp La and fcc Ir.", "Our list of phases has no other structure of this formula, so none was compared."], "caution": "Some of these results are doubtful; see the notes after them.", "values": {"formation_energy_eV_per_atom": -0.487, "energy_above_hull_meV_per_atom": 26, "cohesive_energy_eV_per_atom": 4.75, "band_gap_eV": 0.0, "states_at_fermi_level_per_eV_per_atom": 0.91, "unenhanced_sommerfeld_coefficient_mJ_per_K2_per_mol_of_atoms": 2.15, "density_g_per_cm3": 5.59, "volume_Å3_per_atom": 37.9, "magnetic_order": "antiferromagnetic", "kind_of_order_is_decided_in_this_method": true, "net_moment_μB_per_formula_unit": 0.0, "formation_energy_with_spin_orbit_eV_per_atom": -0.465, "band_gap_with_spin_orbit_eV": 0.0, "states_at_fermi_level_with_spin_orbit_per_eV_per_atom": 0.95, "dimensions_of_bonding": 3, "is_polar": true, "nearest_neighbours_Å": {"La–Ir": 2.86, "Ca–La": 4.18}, "neighbours": {"Ca": "6 La (3 at 4.18 and 3 at 4.24 Å) and 6 Ca at 4.20 Å [anticuboctahedron]", "La1": "3 Ir at 2.86 Å, 9 La (3 at 3.90 and 6 at 4.20 Å) and 3 Ca at 4.18 Å", "La2": "3 Ir at 2.87 Å, 9 La (3 at 3.90 and 6 at 4.20 Å) and 3 Ca at 4.24 Å", "Ir": "6 La (3 at 2.86 and 3 at 2.87 Å) [octahedron, angles 86 to 94°]"}, "lowest_mixture_of_other_formulas": [{"formula": "La2Ir", "space_group": "Pnma", "share_of_atoms": 0.75, "formation_energy_eV_per_atom": -0.685, "structure_is_from": "Alexandria"}, {"formula": "Ca", "share_of_atoms": 0.25}], "energy_above_that_mixture_meV_per_atom": 26}, "structure": {"cell": {"a": 4.196, "c": 29.828}, "sites": [["Ca", "3a", 0, 0, 0], ["La", "3a", 0, 0, 0.219], ["La", "3a", 0, 0, 0.45], ["Ir", "3a", 0, 0, 0.8349]], "relaxed_in": "r²SCAN", "before_relaxation": {"source": "a calculated one from the Alexandria database", "space_group": "R3m", "cell": {"a": 4.217, "c": 29.151}, "sites": [["Ca", "3a", 0, 0, 0], ["La", "3a", 0, 0, 0.2207], ["La", "3a", 0, 0, 0.4497], ["Ir", "3a", 0, 0, 0.8353]]}}, "notes_on_the_results": {"notes": ["The relaxed crystal is itself among the listed phases, one from Alexandria.", "DFT often gives a metal weak moments that the real one lacks, so this one's may not be real."]}, "run_times": {"relaxation_and_ground_state": ["The learned potential PET-MAD, first guess at the structure, which DFT may not use (4 atoms): 12 s on 4 vCPUs (Intel Xeon).", "Our DFT code, r²SCAN single point, 9 runs: from 14 s (4 atoms, 338 k-points, light settings) to 2.7 min (8 atoms, 169 k-points, spin-polarised, light settings) on 4 vCPUs (Intel Xeon), summing to 10 min.", "Our DFT code, r²SCAN single point (8 atoms, 196 k-points, spin-polarised, light settings): 23 s on 16 vCPUs (AMD EPYC).", "Our DFT code, r²SCAN relaxation, 4 runs (spin-polarised): from 65 s (4 atoms, 338 k-points, 5 steps) to 4.3 min (8 atoms, 968 k-points, 5 steps) on 16 vCPUs (Intel Xeon), summing to 12 min.", "Our DFT code, r²SCAN single point with band energies (8 atoms, 968 k-points, bands at 111 k-points, spin-polarised): 5.2 min on 16 vCPUs (Intel Xeon).", "Our DFT code, r²SCAN single point with density of states (8 atoms, 100 k-points, 800-point k-mesh for the density of states, spin-polarised): 20 s on 16 vCPUs (AMD EPYC).", "Our DFT code, r²SCAN+SOC single point with density of states (8 atoms, 100 k-points, 800-point k-mesh for the density of states): 2.5 min on 16 vCPUs (Intel Xeon).", "Together these used 6.0 vCPU-hours."]}}